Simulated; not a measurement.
{"material": "A free film of monoclinic (P2₁/c) ZrO2 with (001) faces, 8 layers of cations thick, with its lattice free, bare", "series": ["A free film of monoclinic (P2₁/c) ZrO2 with (001) faces, 8 layers of cations thick, bare. What changes is the strain.", "A free film of monoclinic (P2₁/c) ZrO2 with (001) faces, with its lattice free, bare. What changes is the thickness.", "A free film of a compound in the phase monoclinic (P2₁/c) with (001) faces, 8 layers of cations thick, with its lattice free, bare. What changes is the compound.", "A free film of ZrO2 with faces that come from the fluorite cube's {100}, 8 layers of cations thick, with its lattice free, bare. What changes is the phase and its face."], "method": "Plane-wave PAW DFT in VASP 6.6.1, with static nuclei and a 600 eV cutoff, on a neutral periodic film of Zr16O32 with 14 Å of vacuum and a dipole correction. It was cut from the crystal's r²SCAN+rVV10 structure (indexed on a cell of 5.130, 5.234 and 5.291 Å at 90.0°, 99.1° and 90.0°), with a face of 5.130 × 5.234 Å at 90.0°. Energies are on a 2×2 k-mesh that is shifted off Γ. Levels are on a 2×2 one with Γ, which can miss a band's edge, and so are HSE06's energies, as differences from r²SCAN+rVV10's. One-shot HSE06 is HSE06's energy and levels on r²SCAN+rVV10's orbitals, without self-consistency. There is no vibrational energy, substrate or electrode. It began as the film that was found at that lattice with the help of the learned potential PET-MAD, whose search is in its own record, and r²SCAN+rVV10 then relaxed its atoms and its face's cell, with steps from PET-MAD. Areas are those before that, and its bonds are compared with the crystal's with that strain undone. Every atom was free, with no symmetry. The other functionals' values are single points on that structure and on its crystal's. By our own marks, a film keeps its phase if at most a twentieth of its middle layers' bonds break, as few are new, and as vectors they lie within 0.42 Å of the crystal's on average. A bond that moves by over 1.2 Å counts as broken.", "known_errors": ["r²SCAN+rVV10's bare surface energies, as means over Wulff shapes, against 17 measured on oxides, nearly all by calorimetry on powders: 28% off on average (our mark is 25%), and 7 are too large in size; the changes between them are 79% off (mark 50%), and 37 of 49 go the right way. This missed our marks. The measurements disagree too: monoclinic ZrO2 has 3.45 J/m² by its heat of solution (Radha et al., 2009), and 1.93 by that of adsorbing water (Drazin and Castro, 2015).", "r²SCAN+rVV10's shifts of the outer atoms, against 18 from diffraction on TiO2, Al2O3, MgO and ZnO: 64% off on average (our mark is 40%), and 12 are too large in size; 16 of 18 have the right sign. This missed our marks.", "The crystals' ionisation energies in HSE06, one-shot or self-consistent, against 9 from photoemission on oxides and GaN: 7% off on average (our mark is 10%), and 3 are too large in size; the changes between them are 71% off (mark 50%), and 24 of 27 go the right way. This missed our marks.", "A search with twice the effort, from another seed, found a lower form, by over 0.02 J/m², in 0 of 40 bare films that keep their phase. The largest gain was 0.00 J/m², or 0% of their mean surface energy.", "The records give the forms so found, but a film with no such start may have missed as much.", "In PBEsol, Quantum ESPRESSO's energies for each area differ from VASP's by 1.1% on average, in 82 of our bare films.", "On average over the 319 of our bare ZrO2 films that had both, one-shot HSE06 differs from self-consistent HSE06 by 0.2% in the energy for each area, +0.05 eV (+0.6%) in the ionisation energy and +0.12 eV (+2.4%) in the gap."], "thickness_at_the_crystal's_density_nm": 2.09, "r²SCAN+rVV10_phase": "Of the 70 bonds that its middle has as cut, it has broken 0, and it has made 0 new. As vectors they lie 0.23 Å from the crystal's. The coordination there is 6.5. So it keeps its phase.", "energies": {"about": "The film's energy over that of its crystal, for the area of its two faces, so it's their mean.", "surface_energy_J_per_m2": {"r²SCAN+rVV10": 1.675, "r²SCAN": 1.444, "PBEsol": 1.404, "LDA": 1.657, "one-shot HSE06": 1.311, "HSE06": 1.314, "spread_as_percent_of_the_main_value": 22}, "the_compound's_usual_phase": "monoclinic (P2₁/c)", "the_film's_energy_over_that_phase's_crystal_meV_per_cation": {"r²SCAN+rVV10": 350.9, "r²SCAN": 302.6, "PBEsol": 294.1, "LDA": 347.1, "one-shot HSE06": 274.6, "HSE06": 275.2}}, "r²SCAN+rVV10_stress": {"principal_strains_percent": [1.42, -3.53], "energy_gained_by_freeing_the_lattice_meV_per_cation": 32.9}, "levels_eV": {"the_top's_vacuum_over_the_bottom's": {"r²SCAN+rVV10": 0.0, "r²SCAN": 0.0, "PBEsol": 0.0, "LDA": 0.0, "HSE06": 0.0}, "about_the_edges": "Against the vacuum beside each face. The film's own edges are its last filled and first empty levels, wherever in the film they lie. The crystal's edges are those of the bulk, placed by the mean potential at the middle layers' cations, so they leave out surface states and confinement.", "the_film's_own_edges": {"r²SCAN+rVV10": {"top": {"ionisation_energy": 7.72, "electron_affinity": 3.51}, "bottom": {"ionisation_energy": 7.71, "electron_affinity": 3.5}, "gap": 4.21}, "one-shot HSE06": {"top": {"ionisation_energy": 8.48, "electron_affinity": 3.06}, "bottom": {"ionisation_energy": 8.48, "electron_affinity": 3.05}, "gap": 5.43}, "HSE06": {"top": {"ionisation_energy": 8.45, "electron_affinity": 3.14}, "bottom": {"ionisation_energy": 8.45, "electron_affinity": 3.14}, "gap": 5.31}}, "the_crystal's_edges": {"r²SCAN+rVV10": {"top": {"ionisation_energy": 7.82, "electron_affinity": 3.67}, "bottom": {"ionisation_energy": 7.82, "electron_affinity": 3.67}, "gap": 4.14}, "one-shot HSE06": {"top": {"ionisation_energy": 8.55, "electron_affinity": 3.24}, "bottom": {"ionisation_energy": 8.55, "electron_affinity": 3.24}, "gap": 5.31}, "HSE06": {"top": {"ionisation_energy": 8.54, "electron_affinity": 3.32}, "bottom": {"ionisation_energy": 8.54, "electron_affinity": 3.32}, "gap": 5.22}}}, "r²SCAN+rVV10_structure": {"about": "Coordinations are Hoppe's effective ones, with their weighted bond lengths. An anion's charge is Bader's, with its hydrogens'. A face's anions are those down to 1.2 Å under its outer layer of cations.", "space_group_within_0.05_A": "P-1", "its_cut_leaves_two_like_faces": true, "the_crystal": {"coordination": 6.7, "bond_A": 2.143, "bader_charge_e": 2.67, "anions": ["4 O on 3 cations at 2.10 Å, -1.31 e", "4 O on 4 cations at 2.21 Å, -1.36 e"]}, "layers_of_cations_from_the_top": {"coordination": [4.9, 6.1, 6.4, 6.5, 6.5, 6.4, 6.1, 4.9], "bond_A": [2.06, 2.12, 2.127, 2.131, 2.131, 2.127, 2.12, 2.06], "bader_charge_e": [2.61, 2.67, 2.67, 2.67, 2.67, 2.67, 2.67, 2.61]}, "spacings_between_them_A": [2.628, 2.711, 2.641, 2.695, 2.641, 2.711, 2.628], "their_changes_from_the_crystal's_percent": [0.6, 3.8, 1.1, 3.2, 1.1, 3.8, 0.6], "each_face's_anions_and_any_foreign_ones_inside": {"top": ["2 O on 2 cations at 2.01 Å, -1.26 e", "1 O on 3 cations at 2.08 Å, -1.31 e", "1 O on 4 cations at 2.23 Å, -1.38 e"], "bottom": ["2 O on 2 cations at 2.01 Å, -1.26 e", "1 O on 3 cations at 2.08 Å, -1.31 e", "1 O on 4 cations at 2.23 Å, -1.38 e"]}, "cell_A": [[5.125, -0.117, 0.0], [-0.12, 5.129, 0.0], [0.0, 0.0, 34.7]], "fractional_positions": {"O": "0.2525 0.7308 0.7986; 0.7827 0.2215 0.7932; 0.7427 0.7244 0.7487; 0.3144 0.2598 0.7402; 0.2669 0.7634 0.7229; 0.8441 0.2908 0.7137; 0.7943 0.7892 0.6715; 0.3993 0.2475 0.6600; 0.3205 0.7425 0.6481; 0.9257 0.2068 0.6363; 0.8696 0.7033 0.5959; 0.4728 0.2469 0.5824; 0.4020 0.7525 0.5715; 0.0057 0.2958 0.5576; 0.9467 0.7955 0.5183; 0.5608 0.2525 0.5046; 0.4740 0.7467 0.4954; 0.0881 0.2038 0.4817; 0.0291 0.7035 0.4424; 0.6328 0.2468 0.4285; 0.5620 0.7525 0.4176; 0.1653 0.2961 0.4041; 0.1090 0.7928 0.3637; 0.7142 0.2572 0.3518; 0.6354 0.7522 0.3400; 0.2405 0.2104 0.3285; 0.1903 0.7090 0.2863; 0.7675 0.2364 0.2771; 0.7200 0.7400 0.2598; 0.2916 0.2754 0.2513; 0.2515 0.7783 0.2068; 0.7818 0.2690 0.2014", "Zr": "0.4988 0.9729 0.7712; 0.0194 0.4811 0.7664; 0.5459 0.5360 0.6977; 0.0915 0.0410 0.6884; 0.6197 0.9570 0.6203; 0.1734 0.4597 0.6095; 0.6994 0.5390 0.5443; 0.2561 0.0404 0.5333; 0.7788 0.9588 0.4667; 0.3355 0.4602 0.4557; 0.8615 0.5398 0.3905; 0.4152 0.0425 0.3796; 0.9431 0.9588 0.3116; 0.4885 0.4638 0.3023; 0.0149 0.5187 0.2336; 0.5354 0.0269 0.2288"}}, "run_times": ["a crystal's r²SCAN+rVV10 relaxation in VASP, with steps from PET-MAD, 10 runs (12 to 24 atoms): 274 to 1,537 s each on 16 vCPUs (AMD EPYC, Intel Xeon).", "a search of the faces with the learned potential PET-MAD, 2 runs (48 atoms): 141 to 267 s each on 16 vCPUs (AMD EPYC).", "a film's r²SCAN+rVV10 relaxation in VASP, with steps from PET-MAD, 2 runs (48 atoms): 1,218 to 1,975 s each on 16 vCPUs (AMD EPYC).", "relaxations with the learned potential PET-MAD (48 atoms): 28 s on 8 vCPUs (AMD EPYC).", "a film's single points in VASP, in r²SCAN+rVV10, r²SCAN, PBEsol and the LDA, with Bader's charges by critic2 (48 atoms): 963 s on 16 vCPUs (Intel Xeon).", "a film's one-shot HSE06 single point in VASP, after one in r²SCAN+rVV10 (48 atoms): 559 s on 16 vCPUs (AMD EPYC).", "a film's HSE06 single point in VASP, after one in r²SCAN+rVV10 (48 atoms): 4,843 s on 32 vCPUs (AMD EPYC).", "a crystal's single points in VASP, in r²SCAN+rVV10, r²SCAN, PBEsol and the LDA, with Bader's charges by critic2 (12 atoms): 157 s on 8 vCPUs (Intel Xeon).", "a crystal's one-shot HSE06 single point in VASP, after one in r²SCAN+rVV10, 2 runs (12 atoms): 108 to 197 s each on 8 vCPUs (AMD EPYC, Intel Xeon).", "a crystal's HSE06 single point in VASP, after one in r²SCAN+rVV10 (12 atoms): 645 s on 16 vCPUs (Intel Xeon).", "a crystal's single points in VASP, in r²SCAN+rVV10, r²SCAN, PBEsol and the LDA, with Bader's charges by critic2 (12 atoms): 179 s on 16 vCPUs (AMD EPYC).", "a crystal's HSE06 single point in VASP, after one in r²SCAN+rVV10 (12 atoms): 1,148 s on 32 vCPUs (AMD EPYC).", "a crystal's r²SCAN+rVV10 relaxation in VASP, with steps from PET-MAD, 2 runs (12 atoms): 330 to 446 s each on 8 vCPUs (Intel Xeon)."]}